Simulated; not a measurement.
{"formula": "LaMg11Ag", "space_group": "C2/m", "property": "surface energy and work function", "of": {"face": "(1 1 0)", "terminations": ["Mg, with Mg at 0.31 Å and Mg3Ag at 1.04 Å beneath it as cut", "LaMg4, with Mg at 1.48 Å beneath it as cut"]}, "method": {"name": "r²SCAN on a slab", "program": "dft", "known_error": "In our r²SCAN tests, work functions were 0.2 eV too low on average and up to 0.7 (37 faces of 16 crystals), and five elements' mean surface energies within 21% of measurement; compounds' are untested."}, "notes": ["The surface stress is rough: in our test on one face of a metal, it went from 0.8 to 1.9 N/m with the mesh and the thickness.", "The cut breaks 30.0 Mg–Mg (2.87 to 3.64 Å), 10.0 La–Mg (3.60 to 3.91 Å), 3.3 Mg–Ag (2.87 to 3.08 Å) and 1.7 La–Ag (3.92 Å) bonds per nm², for the two new faces together.", "The slab's two sides differ, so its energy and stress are their means, and any pair of numbers is in the order of the terminations.", "The slab is bare and stoichiometric. A learned potential (PET-OMat) chose its cut and starting positions, from which r²SCAN relaxed it, with its middle held. A reconstruction may have been missed, and no other thickness was tried."], "structure": {"cell": {"a": 5.746, "b": 14.529, "c": 7.755, "beta": 110.81}, "sites": [["La", "2a", 0, 0, 0], ["Mg", "2c", 0, 0, 0.5], ["Mg", "4e", 0.25, 0.25, 0], ["Mg", "8j", 0.1011, 0.3949, 0.2196], ["Mg", "8j", 0.1814, 0.1732, 0.3571], ["Ag", "2d", 0, 0.5, 0.5]], "relaxed_in": "r²SCAN", "starting_structure": "a calculated one from the Alexandria database", "slab": {"atoms": 39, "thickness_A": 15.1, "surface_cell": {"a": 7.76, "b": 7.81, "gamma": 82.5}}}, "values": {"mean_surface_energy_J_per_m2": 0.85, "work_function_eV": [3.6, 3.5], "mean_tensile_surface_stress_averaged_over_directions_N_per_m": 0.4, "outer_atoms_move_out_from_slab_middle_A": [{"Mg": -0.27}, {"Mg": {"least": -0.24, "greatest": 0.16}, "La": -0.22}]}, "ground_state": {"method": "r²SCAN", "program": "dft", "energy_above_hull_meV_per_atom": 0, "magnetic_order": "none"}, "notes_on_the_results": {"notes": ["Another cut of this face gives 0.86 J/m², as the mean of its two sides."]}, "run_times": {"this_property": ["The learned potential PET-OMat, first guess at the structure, which DFT may not use (13 atoms): 10 s on 4 vCPUs (AMD EPYC).", "The learned potential PET-OMat, screening and relaxations of candidate slabs, 3 runs (at most 112 atoms): from 65 s (1 face) to 5.6 min (13 faces) on 16 vCPUs, summing to 7.8 min.", "r²SCAN relaxation in a fixed cell, 7 runs (cell with vacuum): from 36 s (26 atoms, 49 k-points, 4 steps) to 2.2 min (39 atoms, 25 k-points, 4 steps) on 16 vCPUs, summing to 8.0 min.", "r²SCAN single point, 11 runs: from 19 s (13 atoms, 900 k-points) to 69 s (39 atoms, 49 k-points, cell with vacuum) on 16 vCPUs (AMD EPYC), summing to 7.5 min.", "Together these used 6.2 vCPU-hours.", "These runs were for 7 cuts of its faces together."]}}